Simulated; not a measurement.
{"formula": "HgMn(SCN)4", "space_group": "I-4", "property": "electric field gradients and quadrupole couplings", "method": {"name": "r²SCAN", "program": "dft", "known_error": "These runs use the DFT code's usual PAW data, as the ground state did."}, "notes": ["The gradients are for atoms at rest. Vzz is the tensor's principal value of largest size. A coupling is the size of eQVzz/h, for the isotope's tabulated quadrupole moment Q (Stone, IAEA, INDC(NDS)-0833, 2021).", "Spin–orbit coupling is left out, which can move the gradients at and beside Hg. In our tests it moved some heavy elements' by next to nothing, and Bi's in Bi₂Se₃ by over half.", "We haven't compared a gradient at Hg with measurement, so the known error doesn't cover it.", "The gradients are those of the magnetic state, whose order, uneven filling of the orbitals or slight distortion can give a site a gradient or an asymmetry that the structure's symmetry forbids. Where it makes a site's atoms differ, the largest is given. An NQR line leaves out the hyperfine field of that order, which would split it.", "The remaining notes are on the crystal's structure and ground state.", "r²SCAN can choose the wrong magnetic order, or give one to a crystal that really has none."], "caution": "The crystal's structure or ground state is in some doubt; see the notes after the results.", "values": {"sites": {"Hg": {"Vzz_1e21_V_per_m2": 11.0, "asymmetry": 0.0, "Vzz_axis": "along c", "isotope": "201Hg", "quadrupole_coupling_size_MHz": 103, "highest_NQR_line_MHz": 51.5}, "Mn": {"Vzz_1e21_V_per_m2": 2.05, "asymmetry": 0.0, "isotope": "55Mn", "quadrupole_coupling_size_MHz": 16.4, "highest_NQR_line_MHz": 4.91}, "C": {"Vzz_1e21_V_per_m2": -3.62, "asymmetry": 0.01}, "N": {"Vzz_1e21_V_per_m2": -3.46, "asymmetry": 0.55, "isotope": "14N", "quadrupole_coupling_size_MHz": 1.71, "highest_NQR_line_MHz": 1.52}, "S": {"Vzz_1e21_V_per_m2": 19.6, "asymmetry": 0.73, "isotope": "33S", "quadrupole_coupling_size_MHz": 32.9, "highest_NQR_line_MHz": 17.8}}}, "structure": {"cell": {"a": 11.345, "c": 4.422}, "sites": [["Hg", "2a", 0, 0, 0], ["Mn", "2c", 0, 0.5, 0.25], ["C", "8g", 0.0785, 0.271, 0.8799], ["N", "8g", 0.0481, 0.3565, 0.0048], ["S", "8g", 0.1237, 0.1534, 0.7003]], "relaxed_in": "r²SCAN", "starting_structure": "a calculated one from the Materials Project"}, "ground_state": {"method": "r²SCAN", "program": "dft", "energy_above_hull_meV_per_atom": 260, "magnetic_order": "antiferromagnetic"}, "notes_on_the_results": {"notes": ["The remaining notes are on the crystal's structure and ground state.", "Without a U, the gap in r²SCAN of a compound with moments on an open d shell can be several times too narrow."]}, "run_times": {"this_property": ["r²SCAN single point with electric field gradients (28 atoms, 80 k-points, spin-polarised): 66 s on 16 vCPUs (Intel Xeon)."]}}